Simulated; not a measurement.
{"step": "NH2NH* → NH2N* + H*", "face": "Rh(100)", "about": "Part of a network of reactions for the thermal atomic layer deposition of Rh on itself. The slab was cut from the crystal at rev-vdW-DF2's lattice (a = 3.811 Å), and is 7.6 Å thick, with its lowest 60% of atoms held. In rev-vdW-DF2 its surface energy is 14% above that of the lowest face that was tried, (111). In rev-vdW-DF2's tests of this slab with Cl, CO and an adatom, a finer k-mesh than the energies' moved an energy of adsorption by up to 0.01 eV (0.6%), a wider cell (where the site was the same) by 0.007 eV (0.4%), and more held layers by 0.02 eV (1.1%), where the percentages are of those energies' mean size.", "method": "Plane-wave PAW DFT in our DFT code. rev-vdW-DF2 made the structures and vibrations, from starts that learned potentials proposed, and r²SCAN+rVV10, optB88-vdW and RPBE are single points on those structures. optB88-vdW is close kin to rev-vdW-DF2, so their agreement shows little, and RPBE has no dispersion, so it binds large fragments too weakly. A star marks what is adsorbed. Each fragment is alone in its cell on a clean face, where a film that grows is crowded and rough. Energies are electronic, with no zero-point energy unless they say so. The slab is Rh80, with its lowest 48 atoms held, in a cell of 1.16 nm² by 25 Å, with a dipole correction. Its k-mesh is 2×2 shifted for structures and 3×3 for energies, which are extrapolated from a Gaussian smearing of 0.2 eV. Each energy had a search for lower electronic states. rev-vdW-DF2's also tested for a magnet, and the other methods have spin only where it found one. Wavenumbers are with the slab held still, so by the reduced mass the stretch of a bond to one of its atoms is too low, by up to about half where that atom is much the lighter. Reactants and products are each at their lowest found, and apart, from runs that aren't among those timed here. Atoms count as bonded within 1.22 times the sum of their covalent radii plus 0.1 Å, and hollows of different stacking aren't told apart.", "search": "The learned potential PET-MAD began 18 scans and 40 guesses with the bonds half made, and refined the lowest, which it also tried at 24 other places. Another learned potential climbed from 32 copies of the lowest tops. DFT tried 2 of the lowest paths, and a lower one may exist. Moves between sites and conformers are taken to be faster than the step. One calculator jumped between all these structures, which is the likely cause of any warning on its trajectory's energy.", "known_errors": ["Against 15 barriers of small molecules on Ru, Rh, Ir and NiAl, derived from measurements (three are those of functionals that match molecular beams, one of them RPBE), the mean absolute error was 0.41 eV (46% of the mean size) in rev-vdW-DF2, 0.50 (55%) in r²SCAN+rVV10, 0.35 (39%) in optB88-vdW and 0.16 (18%) in RPBE. On average rev-vdW-DF2 put the 7 from the gas 0.56 eV (77%) too low, the 5 splittings on the surface 0.29 eV (31%) too low and the 3 recombinations 0.28 eV (22%) too high. In rev-vdW-DF2, 29 differences between them of over 0.2 eV (0.87 on average) were 58% off, and 86% had the right sign. So rev-vdW-DF2 missed our pass mark (0.2 eV and 25%, with differences under 50% off and 85% right in sign). RPBE met it. Trends between faces are barely tested. No measured case had a halogen, a precursor or a large ligand, or was on Mo or a silicide.", "A random 162 steps were searched again on PET-MAD alone, about three times as hard and from another seed. In rev-vdW-DF2 its top was over 0.1 eV lower (about 14% of a typical barrier) in 24, and that much higher in 11. Only 10 of the lower ones were converged saddles that lead to the products, and those were at most 0.5 eV lower.", "As a test of the program alone, VASP made r²SCAN+rVV10 single points on the same structures for 1099 steps of smaller fragments without spin. Its barriers differed from our DFT code's by a mean 0.004 eV (0.6% of their mean size), and by at most 0.03."], "outcome": "The top is a saddle that was converged on DFT's forces, with a negative curvature along its mode. DFT relaxations from its two sides gave the structures before and after it. Those could stop at 0.05 eV/Å, so either may be a shelf and no true minimum.", "top_above_the_reactants_eV": {"rev-vdW-DF2": 1.06, "r²SCAN+rVV10": 1.15, "optB88-vdW": 1.09, "RPBE": 0.94, "range": "0.21 eV, 20% of their mean size (0.09 eV without RPBE)"}, "reaction_energy_eV": {"rev-vdW-DF2": 0.0, "r²SCAN+rVV10": -0.02, "optB88-vdW": 0.04, "RPBE": -0.03, "range": "0.07 eV, of values near zero (0.06 eV without RPBE)", "signs": "too near zero to tell"}, "rates": {"about": "By transition-state theory, at kT/h over the highest in free energy of the top and the two sides, with no tunnelling, diffusion or count of equivalent paths. Where two fragments meet, a constant is per site, and is to be multiplied by both coverages. The adsorbate's atoms vibrate harmonically on a rigid slab, with imaginary modes and those under 50 cm⁻¹ raised to that, which understates the entropy of what is loosely bound.", "°C": [200, 300, 400], "forward": {"rev-vdW-DF2_zero_point_change_to_the_top_eV": -0.25, "rev-vdW-DF2_prefactor_over_the_top_at_300_°C_per_s": "5.5e+13", "log10_rate_constant_per_s": {"rev-vdW-DF2": [5.0, 6.6, 7.8], "r²SCAN+rVV10": [4.0, 5.8, 7.1], "optB88-vdW": [4.6, 6.3, 7.5], "RPBE": [6.2, 7.7, 8.7], "range": [2.2, 1.9, 1.6], "range_without_RPBE": [1.0, 0.8, 0.7]}}, "backward": {"rev-vdW-DF2_zero_point_change_to_the_top_eV": -0.03, "rev-vdW-DF2_prefactor_over_the_top_at_300_°C_per_s": "2.4e+12", "log10_rate_constant_per_s": {"rev-vdW-DF2": [1.4, 3.4, 4.7], "r²SCAN+rVV10": [0.3, 2.4, 3.9], "optB88-vdW": [1.5, 3.4, 4.7], "RPBE": [2.4, 4.2, 5.4], "range": [2.1, 1.8, 1.5], "range_without_RPBE": [1.2, 1.0, 0.8]}}}, "in_rev-vdW-DF2": {"apart": {"NH2NH*": "N to 2 Rh; N to 1 Rh", "H*": "H to 2 Rh", "NH2N*": "N to 4 Rh"}, "along_the_path": {"before": {"eV_against_the_top_on_the_structures_mesh": -1.04, "parting_N1–H2_Å": 1.03, "bonded": "N to 2 Rh; N to 1 Rh"}, "top": {"eV_against_the_top_on_the_structures_mesh": 0.0, "parting_N1–H2_Å": 1.39, "bonded": "N to 2 Rh; H to 2 Rh"}, "after": {"eV_against_the_top_on_the_structures_mesh": -0.93, "parting_N1–H2_Å": 2.99, "bonded": "N to 2 Rh; H to 2 Rh"}}, "at_the_top": {"bonds_to_the_slab_Å": {"N1–Rh(s)": [2.01, 2.01], "H2–Rh(s)": [1.93, 1.93]}, "own_bonds_Å": {"N1–N3": 1.35, "N3–H4": 1.02, "N3–H5": 1.02}, "bader_charge_e": -0.22, "bader_charges_e": {"N1": -0.48, "H2": 0.07, "N3": -0.6, "H4": 0.4, "H5": 0.4}, "work_function_eV": {"clean": 5.37, "with_it": 4.61}, "d_band_centre_of_the_bonded_atoms_when_clean_eV": -1.69, "largest_move_of_a_slab_atom_Å": 0.1, "wavenumbers_cm-1": "1149i 117 143 238 277 385 431 558 636 1030 1165 1212 1574 3352 3471", "structure_Å": "N1 0.00 0.00 1.42; H2 -1.36 0.00 1.11; N3 0.28 0.00 2.74; H4 0.04 0.86 3.23; H5 0.03 -0.86 3.23; Rh(s) 0.57 1.39 0.08; Rh(s) 0.57 -1.39 0.08; Rh(s) -2.18 1.36 0.02; Rh(s) -2.18 -1.36 0.01"}}, "run_times": ["a search for a fragment's poses with the learned potential PET-MAD (85 atoms): 171 s on 16 vCPUs (Intel Xeon).", "a search for a step's saddles with the learned potential PET-MAD (85 atoms): 893 s on 16 vCPUs (AMD EPYC).", "rev-vdW-DF2 search for a saddle and its ends in our DFT code, with the learned potential PET-MAD choosing the steps (85 atoms): 794 s on 16 vCPUs (AMD EPYC).", "rev-vdW-DF2 relaxation of a slab in our DFT code (80 atoms): 67 s on 16 vCPUs (Intel Xeon).", "rev-vdW-DF2 single point on a slab in our DFT code, with a search for lower electronic states, 3 runs (80 to 85 atoms): 36 to 713 s each on 16 vCPUs (AMD EPYC, Intel Xeon).", "r²SCAN+rVV10 single point on a slab in our DFT code, with a search for lower electronic states, 2 runs (80 to 85 atoms): 157 to 197 s each on 16 vCPUs (AMD EPYC).", "optB88-vdW single point on a slab in our DFT code, with a search for lower electronic states, 2 runs (80 to 85 atoms): 63 to 129 s each on 16 vCPUs (AMD EPYC, Intel Xeon).", "RPBE single point on a slab in our DFT code, with a search for lower electronic states, 2 runs (80 to 85 atoms): 153 to 179 s each on 16 vCPUs (Intel Xeon).", "searches for saddles and their ends with a learned potential, and not DFT (85 atoms): 13 s on one shared H100.", "rev-vdW-DF2 force constants of an adsorbate by finite differences in our DFT code (85 atoms): 640 s on 16 vCPUs (AMD EPYC)."]}